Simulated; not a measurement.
{"formula": "CsU(AsO4)2", "space_group": "P-3m1", "property": "refractive index and optical absorption", "method": {"name": "r²SCAN+U by independent particles, moved to HSE06's gap, without excitons, local fields, phonons or spin–orbit coupling", "program": "dft", "known_error": "We have no test on magnets, and in our tests on 54 other crystals with direct gaps over 1.2 eV, it missed the refractive index measured below the gap by 3% on average."}, "notes": ["In a magnet one shift for all transitions is crude, and those within an ion's own shell, which colour many such crystals, are missing. With uranium, spin–orbit coupling could lower the edge by anything from almost nothing to about 1.2 eV, and no value from this spectrum is corrected for that. If p, d or f levels of uranium form a band edge, spin–orbit coupling mixes them, which can brighten a weak or forbidden transition, though not one that parity forbids, and can shrink the spread between polarisations. r²SCAN+U misplaces the f levels of uranium, so the transitions from or to them are unreliable.", "Spin–orbit coupling, which is left out, splits a partly filled f shell, and may change the gap and this spectrum markedly.", "The onsets share the error of HSE06's gap. We have no test on such magnets, and in our tests on four magnetic dioxides of actinides HSE06 missed the measured gap by 0.3 eV on average.", "The remaining notes are on the crystal's structure and ground state.", "The ground state's moments on uranium are the spins alone, without the orbital moments that spin–orbit coupling brings. The real moments on uranium, and their order, may be quite different, or they may vanish.", "In our tests on UO₂, CeO₂ and CeF₃, the gap in r²SCAN+U was about 1 to 3 eV too narrow (against the measured gaps in Chen and Kaltsoyannis, J. Phys. Chem. C 126, 11426, 2022; Lukens et al., Chemical Science, 2023; and Itoh et al., Journal of Luminescence, 2009).", "With spin–orbit coupling a gap in r²SCAN+U is usually too narrow, so it needn't be nearer the real one than the gap without.", "r²SCAN+U can choose the wrong magnetic order, or give one to a crystal that really has none."], "caution": "Some of these results are doubtful; see the notes after them.", "structure": {"cell": {"a": 5.682, "c": 8.784}, "sites": [["Cs", "1a", 0, 0, 0], ["U", "1b", 0, 0, 0.5], ["As", "2d", "1/3", "2/3", 0.2779], ["O", "2d", "1/3", "2/3", 0.0928], ["O", "6i", 0.1742, 0.8258, 0.3555]], "relaxed_in": "r²SCAN+U (U = 1 eV on uranium)", "starting_structure": "a calculated one from the Alexandria database"}, "values": {"refractive_index_at_long_wavelengths": 1.69, "electronic_permittivity": 2.85, "refractive_index_at_589_nm": 1.72, "refractive_index_at_589_nm_by_polarisation": {"across c": 1.7, "along c": 1.75}, "birefringence_at_long_wavelengths": 0.049, "birefringence_at_589_nm": 0.053, "abbe_number": 31, "onset_of_direct_absorption_at_1_per_μm_eV": 4.52, "onset_above_band_gap_eV": 0.59, "onset_of_direct_absorption_at_10_per_μm_eV": 4.82, "direct_absorption_at_589_nm_per_μm": 0, "efficiency_of_an_ideal_solar_cell_0.5_μm_thick_by_direct_absorption_percent": 0.0}, "ground_state": {"method": "r²SCAN+U", "program": "dft", "energy_above_hull_meV_per_atom": 20, "magnetic_order": "antiferromagnetic", "kind_of_order_is_decided_in_this_method": false}, "notes_on_the_results": {"notes": ["Every transition is moved up by 1.46 eV, which makes the least direct gap 3.93 eV, as in HSE06. That is also its band gap.", "The transition across r²SCAN+U's least direct gap is forbidden or nearly so: its Kane energy 2|p|²/m is under 0.01 eV. No transition at that point up to 3.0 eV higher has a mean Kane energy of 1 eV.", "Direct absorption that is under 1 per μm, but can still matter in a thick piece, begins at the least direct gap of 3.93 eV.", "Some polarisation reaches 1 per μm at 4.46 eV, and at 4.60 eV all of them do, a spread of 0.14 eV. By axis, it is first reached at 4.51 eV across c and 4.54 eV along c. In between, the strongest absorption falls back to 1.8 per μm, at 4.55 eV.", "Up to 11 eV, the mean ε₂, smoothed by 0.1 eV, has peaks of 1.9 at 5.0 eV, 1.9 at 5.8 eV, 1.7 at 7.0 eV and 2.4 at 9.0 eV.", "The order of its spins splits polarisations that the given structure makes alike, so the spread of the onsets is unsure, and the birefringence may owe something to that order.", "The remaining notes are on the crystal's structure and ground state.", "The magnetic order is undecided, since the lowest states are too close to rank with confidence.", "The gap depends on the order: in r²SCAN+U and on the same k-points, another state, with a net moment of 1.0 μB per formula unit, has a gap that is 0.09 eV narrower."]}, "run_times": {"this_property": ["HSE06 single point with band energies, 2 runs (24 atoms, 16 k-points, bands at 3 k-points, spin-polarised): 4.4 to 4.9 min each on 16 vCPUs (Intel Xeon).", "PBEsol+U single point, 2 runs (24 atoms, 9 k-points, spin-polarised): 14 to 23 s each on 4 vCPUs (Intel Xeon).", "PBEsol+U search for the lowest filling of the orbitals (24 atoms, 9 k-points, spin-polarised, light settings): 69 s on 4 vCPUs (Intel Xeon).", "r²SCAN+U single point with independent-particle optics, 2 runs (24 atoms, 144 k-points, spin-polarised): 71 s (1 k-point for the optics, 63 empty bands) and 40 min (118 empty bands, k·p interpolation between the k-points) on 16 vCPUs (Intel Xeon).", "Together these used 14 vCPU-hours."]}}